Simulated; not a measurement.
{"formula": "Ba3Rh2In4", "space_group": "C2/m", "property": "electric field gradients and quadrupole couplings", "method": {"name": "r²SCAN", "program": "dft", "known_error": "In our tests on 74 crystals, 83 quadrupole couplings of various elements lay typically 10% from the measured ones, and within 25% four times in five, though small ones can be far off."}, "notes": ["The gradients are for atoms at rest. Vzz is the tensor's principal value of largest size. A coupling is the size of eQVzz/h, for the isotope's tabulated quadrupole moment Q (Stone, IAEA, INDC(NDS)-0833, 2021). A site's number counts its element's sites in the structure's order.", "Spin–orbit coupling is left out, which can move the gradients at and beside In. In our tests it moved some heavy elements' by next to nothing, and Bi's in Bi₂Se₃ by over half."], "caution": "Some of these results are doubtful; see the notes after them.", "values": {"sites": {"Ba1": {"Vzz_1e21_V_per_m2": 9.97, "asymmetry": 0.48, "isotope": "137Ba", "quadrupole_coupling_size_MHz": 56.9, "highest_NQR_line_MHz": 29.5}, "Ba2": {"Vzz_1e21_V_per_m2": 7.25, "asymmetry": 0.84, "isotope": "137Ba", "quadrupole_coupling_size_MHz": 41.3, "highest_NQR_line_MHz": 23.0}, "Rh": {"Vzz_1e21_V_per_m2": 5.63, "asymmetry": 0.6}, "In1": {"Vzz_1e21_V_per_m2": 16.2, "asymmetry": 0.33, "Vzz_axis": "at 75° to its shortest bond (to Rh)", "isotope": "115In", "quadrupole_coupling_size_MHz": 302, "highest_NQR_line_MHz": 49.9}, "In2": {"Vzz_1e21_V_per_m2": 8.28, "asymmetry": 0.81, "Vzz_axis": "along b", "isotope": "115In", "quadrupole_coupling_size_MHz": 155, "highest_NQR_line_MHz": 24.3}}}, "structure": {"cell": {"a": 12.065, "b": 4.989, "c": 8.974, "beta": 96.67}, "sites": [["Ba", "2a", 0, 0, 0], ["Ba", "4i", 0.3941, 0, 0.3076], ["Rh", "4i", 0.299, 0, 0.6124], ["In", "4i", 0.1188, 0, 0.4057], ["In", "4i", 0.2894, 0, 0.9044]], "relaxed_in": "r²SCAN", "starting_structure": "a calculated one from the Alexandria database"}, "ground_state": {"method": "r²SCAN", "program": "dft", "energy_above_hull_meV_per_atom": 50, "magnetic_order": "none"}, "notes_on_the_results": {"notes": ["By Löwdin's projections, In1's p orbital along the axis of Vzz holds 0.58 electrons, and the two across it 0.71 each on average; In2's p orbital along the axis of Vzz holds 0.61 electrons, and the two across it 0.71 each on average. These counts move charge from anions to cations, so they compare only between sites with like neighbours, and to about 0.03 electron. In our tests an imbalance of under 0.2 electron followed the gradient poorly.", "At Ba1, Ba2 and Rh, a coarser mesh of k-points may change the gradient by up to a quarter, or by 0.04 × 10²¹ V/m² where it is small.", "Where the asymmetry is near 1, Vzz's sign and axis say little."]}, "run_times": {"this_property": ["r²SCAN single point with electric field gradients, 2 runs (9 atoms): 18 s (768 k-points) and 32 s (1,600 k-points) on 16 vCPUs (AMD EPYC).", "r²SCAN single point (9 atoms, 360 k-points): 16 s on 16 vCPUs (AMD EPYC).", "Together these used 18 vCPU-minutes."]}}